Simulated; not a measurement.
{"material": "amorphous SiO₂/largely crystalline HfO₂ with an oxide layer of 75% V and 25% Ca", "family": "dipole layers between amorphous silica and largely crystalline hafnia", "design": {"dopant": "Ca", "codopant": "V", "share": 75}, "added_cations_1e14_per_cm2": {"Ca": 1.81, "V": 5.44}, "method": "Learned potentials made this structure. NEP89 quenched the two films, and PET-MAD relaxed them, and then, with every mass set to 25 u, melted the middle of the stack at 5000 K, held it at 3200 K for 4.5 ps, cooled it to 1400 K in 9 ps and then to 100 K, and relaxed it. r²SCAN at 500 eV (PAW, Γ point, dipole correction) then relaxed it for up to 12 steps, towards 0.12 eV/Å. Atoms tagged 0 stayed where the potentials put them, and those tagged 2 moved as one body. The undoped stacks' and crystalline oxides' values were calculated beforehand in the DFT code, with the same PAW files. A threshold shift is the vacuum step of a blank, which is the same stack with a layer of HfO₂, less this stack's.", "check_against_measurements": "This method missed its check: for six elements, differences between mean shifts were 0.32 V off, where 0.25 was allowed and predicting no change gives 0.44. That supports a large change's direction, and not its size. The other quantities are unchecked. No measured shift was compared for Ca. No measured shift was compared for V.", "limits": "There is no silicon channel, gate metal or fixed charge, and the layer was put at the interface by hand. The potentials have no explicit long-range electrostatics. PET-MAD's energies favour large dipoles more than r²SCAN's do, so it probably exaggerates differences between layers. The slab's free faces can set its gap. The melt's height is fixed by an assumed volume for each oxide, which the added thickness mostly repeats.", "note": "This is one small glass. Its step scatters from glass to glass by 0.6 to 1.2 V, depending on the layer, so only the mean of many is a prediction. A state's shares are as the DFT code divides it among the atoms, and another division would give other shares.", "zero_of_the_shifts": "The blank only adds HfO₂ to HfO₂, which should shift nothing, yet its vacuum step lies 0.26 ± 0.05 V from that of the stack with no layer, for an unknown cause. So the zero of these shifts is unsure by about that much, and those from the blank were mostly more negative than the measured ones.", "threshold_shift_of_all_cells_V": {"mean": -0.392, "standard_error": 0.072, "cells": 125, "mean_from_the_stack_with_no_layer": -0.116}, "r2SCAN": {"vacuum_step_hafnia_less_silica_eV": -1.47, "slab_gap_eV": 1.686, "highest_filled_state_shares": {"O": 0.94, "Si": 0.05, "Hf": 0.0, "V": 0.0, "Ca": 0.01}, "lowest_empty_state_shares": {"O": 0.23, "Si": 0.0, "Hf": 0.01, "V": 0.76, "Ca": 0.0}, "threshold_shift_V": -0.474, "largest_force_left_eV_per_angstrom": 0.105, "dopants": {"Ca": {"effective_coordination_number": 5.53, "oxygen_bond_angstrom": 2.363, "share_of_its_oxygens_on_Si": 0.46, "share_of_its_oxygens_on_Hf": 0.38}, "V": {"effective_coordination_number": 3.71, "oxygen_bond_angstrom": 1.71, "share_of_its_oxygens_on_Si": 0.14, "share_of_its_oxygens_on_Hf": 0.57}}, "Si_O_Si_bridges": 43, "oxygens_on_one_Si": 10, "O_O_bonds": 0}, "structure_from_the_learned_potentials": {"cell_angstrom": [10.5, 10.5, 30.0], "elements": "O O O O O Si Si O Si Si Si Si O O O O O O Si O O O Si O Si Si O Si Si O O O O O O Si O O O O Si O O O O Si Si Si O O O Si Si Si O O O O O O O Si O O O Si O O Si Si O O Hf Hf O Hf Hf O Hf O O O O O Hf O O O O Hf O O Hf Hf Hf Hf Hf O Hf O O Hf Hf O O O O O O O O Hf O O Hf O Hf O O O O O Hf O O Hf O O O O O Hf O O O O Hf O Hf O O O Hf O O V V Ca V O V O O O O O O O O O V O V O Ca O O O O", "tags": "1110001010101101001111000100110001011100111010110101001111011100011100002121211222111211111221211111222121112222222222212111111221222111211212221111111111111111111111111", "positions_angstrom": [[6.174, 9.842, 11.954], [1.142, 7.854, 9.866], [10.442, 7.584, 12.969], [3.056, 2.138, 5.528], [9.836, 2.84, 7.821], [6.588, 8.017, 8.778], [9.086, 6.909, 12.313], [6.633, 6.939, 7.574], [2.694, 8.193, 9.55], [5.746, 5.693, 7.086], [6.343, 3.762, 11.371], [9.728, 3.36, 6.267], [9.513, 9.944, 10.669], [2.374, 0.313, 14.572], [7.892, 8.933, 8.623], [1.138, 0.008, 12.132], [4.562, 0.267, 6.696], [6.863, 2.815, 7.761], [6.333, 8.207, 11.842], [2.784, 3.502, 12.549], [4.862, 1.776, 12.366], [6.321, 7.61, 10.329], [1.737, 2.535, 6.362], [1.404, 1.349, 7.438], [3.181, 6.99, 6.941], [0.501, 6.384, 10.195], [0.522, 5.616, 8.77], [4.098, 9.515, 7.562], [8.403, 2.03, 13.098], [2.362, 8.412, 13.416], [2.936, 9.624, 8.714], [5.341, 8.984, 8.451], [10.031, 4.957, 6.392], [9.681, 1.745, 12.136], [1.696, 6.51, 6.54], [10.448, 0.624, 11.253], [3.401, 7.941, 10.97], [3.051, 6.046, 12.963], [3.284, 7.019, 8.576], [5.412, 4.876, 8.447], [2.287, 10.056, 13.156], [0.424, 1.622, 9.984], [7.381, 4.679, 10.629], [1.871, 3.975, 7.13], [5.297, 4.25, 12.517], [6.883, 3.196, 6.166], [1.946, 4.899, 12.632], [4.273, 3.111, 13.096], [3.531, 8.483, 6.439], [2.588, 2.807, 16.628], [0.426, 2.668, 5.406], [3.505, 7.518, 12.528], [5.512, 3.273, 8.561], [0.095, 1.511, 8.394], [9.512, 6.616, 10.764], [7.797, 7.886, 12.427], [1.295, 5.381, 11.21], [0.858, 4.743, 13.808], [6.562, 4.777, 6.037], [7.483, 0.911, 9.84], [3.656, 10.144, 12.335], [8.443, 10.258, 9.411], [9.449, 0.382, 8.296], [4.343, 6.039, 6.361], [8.344, 2.953, 5.559], [5.086, 0.243, 12.722], [5.538, 2.958, 10.129], [5.11, 7.651, 12.797], [0.892, 5.282, 7.232], [4.426, 1.811, 6.319], [4.299, 2.592, 7.742], [5.72, 2.302, 5.471], [7.391, 1.799, 24.164], [0.582, 2.954, 20.477], [2.138, 0.655, 24.583], [0.107, 7.844, 20.564], [3.89, 1.806, 24.163], [5.458, 6.745, 16.245], [9.052, 0.031, 19.035], [2.135, 5.909, 24.591], [0.387, 3.059, 22.585], [9.138, 8.348, 24.533], [5.494, 7.124, 20.256], [8.729, 5.6, 13.165], [3.656, 8.077, 20.338], [5.642, 0.655, 24.587], [4.296, 2.76, 14.664], [10.054, 6.845, 15.409], [2.134, 4.173, 21.031], [7.334, 3.222, 20.341], [7.69, 4.517, 18.754], [0.385, 5.584, 22.776], [3.885, 7.059, 24.161], [1.612, 7.231, 17.815], [9.138, 9.716, 23.054], [9.588, 4.739, 14.691], [7.229, 8.106, 20.46], [9.649, 4.278, 16.815], [3.688, 1.288, 15.886], [9.149, 9.507, 20.833], [9.135, 5.907, 24.594], [0.387, 1.802, 24.164], [5.639, 9.72, 23.058], [5.675, 4.342, 20.908], [5.637, 5.911, 24.59], [1.714, 8.061, 16.009], [7.258, 0.651, 16.319], [2.053, 9.472, 20.962], [7.39, 0.334, 22.766], [5.637, 3.097, 24.538], [9.139, 3.094, 24.546], [2.137, 9.722, 23.055], [2.134, 8.35, 24.527], [0.387, 8.31, 22.574], [7.388, 7.056, 24.163], [0.387, 0.337, 22.768], [9.137, 4.466, 23.072], [7.397, 3.056, 22.585], [5.634, 8.351, 24.533], [5.774, 9.63, 20.957], [3.888, 8.311, 22.575], [7.28, 9.45, 18.862], [1.958, 0.093, 19.232], [10.135, 6.342, 18.315], [7.906, 5.633, 15.93], [5.689, 0.275, 19.132], [1.993, 5.453, 16.901], [7.392, 8.306, 22.577], [3.887, 5.583, 22.778], [5.471, 1.954, 20.17], [3.891, 0.337, 22.771], [5.638, 4.471, 23.068], [2.14, 3.096, 24.538], [7.788, 1.513, 19.342], [0.143, 1.109, 19.729], [10.448, 9.555, 14.754], [0.386, 7.058, 24.16], [3.484, 7.337, 18.4], [3.922, 3.236, 20.504], [9.136, 0.65, 24.584], [2.544, 1.816, 20.06], [7.39, 5.583, 22.777], [2.135, 4.469, 23.067], [3.89, 3.059, 22.581], [2.029, 0.33, 17.155], [7.027, 7.113, 16.261], [0.532, 7.943, 14.655], [5.294, 5.878, 18.431], [7.034, 10.33, 14.998], [4.885, 0.914, 17.379], [8.817, 5.398, 17.709], [0.585, 8.902, 18.834], [3.863, 9.804, 19.218], [7.447, 7.034, 17.925], [0.286, 1.741, 15.512], [0.919, 3.716, 18.661], [7.964, 0.576, 13.734], [9.794, 0.019, 17.176], [3.766, 4.193, 18.685], [1.86, 6.952, 20.235], [0.553, 0.282, 16.037], [8.732, 3.037, 14.277], [2.297, 4.02, 17.717], [7.347, 8.626, 15.358], [8.452, 2.902, 9.887], [8.86, 6.94, 20.61], [9.229, 3.753, 20.87], [7.3, 2.601, 12.089], [5.309, 0.129, 14.403]]}, "structure_after_r2SCAN": {"cell_angstrom": [10.5, 10.5, 30.0], "elements": "O O O O O Si Si O Si Si Si Si O O O O O O Si O O O Si O Si Si O Si Si O O O O O O Si O O O O Si O O O O Si Si Si O O O Si Si Si O O O O O O O Si O O O Si O O Si Si O O Hf Hf O Hf Hf O Hf O O O O O Hf O O O O Hf O O Hf Hf Hf Hf Hf O Hf O O Hf Hf O O O O O O O O Hf O O Hf O Hf O O O O O Hf O O Hf O O O O O Hf O O O O Hf O Hf O O O Hf O O V V Ca V O V O O O O O O O O O V O V O Ca O O O O", "tags": "1110001010101101001111000100110001011100111010110101001111011100011100002121211222111211111221211111222121112222222222212111111221222111211212221111111111111111111111111", "positions_angstrom": [[6.143, 9.934, 11.901], [1.129, 7.9, 9.815], [10.452, 7.718, 12.896], [3.056, 2.138, 5.528], [9.836, 2.84, 7.821], [6.588, 8.017, 8.778], [9.088, 7.052, 12.254], [6.633, 6.939, 7.574], [2.691, 8.2, 9.537], [5.746, 5.693, 7.086], [6.361, 3.854, 11.302], [9.728, 3.36, 6.267], [9.451, 9.994, 10.68], [2.346, 0.432, 14.442], [7.892, 8.933, 8.623], [1.096, 0.03, 12.077], [4.562, 0.267, 6.696], [6.863, 2.815, 7.761], [6.325, 8.302, 11.821], [2.779, 3.62, 12.468], [4.832, 1.898, 12.321], [6.313, 7.64, 10.338], [1.737, 2.535, 6.362], [1.404, 1.349, 7.438], [3.181, 6.99, 6.941], [0.476, 6.444, 10.157], [0.522, 5.616, 8.77], [4.098, 9.515, 7.562], [8.379, 2.156, 13.07], [2.389, 8.519, 13.378], [2.936, 9.624, 8.714], [5.341, 8.984, 8.451], [10.031, 4.957, 6.392], [9.665, 1.807, 12.142], [1.696, 6.51, 6.54], [10.394, 0.671, 11.247], [3.389, 7.951, 10.96], [3.034, 6.13, 12.998], [3.284, 7.019, 8.576], [5.412, 4.876, 8.447], [2.296, 10.14, 13.051], [0.396, 1.651, 9.983], [7.407, 4.724, 10.525], [1.871, 3.975, 7.13], [5.311, 4.383, 12.423], [6.883, 3.196, 6.166], [1.925, 4.999, 12.618], [4.276, 3.263, 13.011], [3.531, 8.483, 6.439], [2.37, 3.094, 16.306], [0.426, 2.668, 5.406], [3.509, 7.581, 12.524], [5.512, 3.273, 8.561], [0.095, 1.511, 8.394], [9.488, 6.723, 10.706], [7.8, 8.03, 12.404], [1.272, 5.49, 11.208], [0.827, 4.817, 13.778], [6.562, 4.777, 6.037], [7.429, 0.915, 9.784], [3.631, 10.263, 12.189], [8.415, 10.273, 9.391], [9.449, 0.382, 8.296], [4.343, 6.039, 6.361], [8.344, 2.953, 5.559], [5.048, 0.359, 12.629], [5.546, 2.984, 10.125], [5.11, 7.746, 12.793], [0.892, 5.282, 7.232], [4.426, 1.811, 6.319], [4.299, 2.592, 7.742], [5.72, 2.302, 5.471], [7.148, 2.022, 23.952], [0.343, 3.189, 20.27], [1.895, 0.879, 24.372], [-0.13, 8.114, 20.361], [3.647, 2.029, 23.952], [5.327, 6.887, 16.087], [8.832, 0.267, 18.796], [1.892, 6.132, 24.38], [0.144, 3.282, 22.373], [8.895, 8.572, 24.321], [5.298, 7.328, 20.1], [8.723, 5.739, 13.094], [3.519, 8.369, 20.124], [5.4, 0.879, 24.375], [4.304, 2.958, 14.585], [10.045, 6.983, 15.331], [1.896, 4.424, 20.813], [7.084, 3.431, 20.153], [7.408, 4.696, 18.562], [0.142, 5.808, 22.565], [3.643, 7.282, 23.949], [1.455, 7.443, 17.723], [8.896, 9.94, 22.843], [9.55, 4.887, 14.629], [7.029, 8.313, 20.238], [9.462, 4.394, 16.729], [3.52, 1.529, 15.74], [8.91, 9.737, 20.623], [8.893, 6.13, 24.382], [0.144, 2.025, 23.952], [5.396, 9.944, 22.846], [5.422, 4.568, 20.689], [5.395, 6.135, 24.379], [1.625, 8.376, 15.935], [7.049, 0.903, 16.264], [1.809, 9.686, 20.751], [7.147, 0.557, 22.554], [5.394, 3.321, 24.326], [8.896, 3.317, 24.335], [1.894, 9.946, 22.843], [1.892, 8.574, 24.315], [0.144, 8.534, 22.362], [7.146, 7.28, 23.952], [0.144, 0.561, 22.557], [8.894, 4.69, 22.86], [7.154, 3.28, 22.373], [5.391, 8.575, 24.321], [5.488, 9.812, 20.733], [3.646, 8.534, 22.363], [7.068, 9.673, 18.656], [1.71, 0.338, 19.053], [9.911, 6.527, 18.154], [7.84, 5.881, 15.824], [5.496, 0.523, 18.954], [1.785, 5.716, 16.724], [7.15, 8.529, 22.365], [3.644, 5.807, 22.566], [5.23, 2.164, 20.035], [3.648, 0.56, 22.559], [5.395, 4.695, 22.857], [1.897, 3.32, 24.327], [7.527, 1.712, 19.168], [-0.116, 1.344, 19.555], [10.291, 9.7, 14.664], [0.143, 7.282, 23.949], [3.357, 7.561, 18.226], [3.673, 3.449, 20.305], [8.894, 0.874, 24.373], [2.288, 2.029, 19.93], [7.147, 5.806, 22.565], [1.892, 4.693, 22.856], [3.647, 3.282, 22.37], [1.84, 0.639, 16.997], [6.878, 7.31, 16.191], [0.486, 8.122, 14.596], [5.121, 6.036, 18.303], [6.917, 10.531, 14.96], [4.68, 1.207, 17.249], [8.62, 5.555, 17.57], [0.305, 9.175, 18.61], [3.627, 10.07, 19.007], [7.218, 7.222, 17.869], [0.246, 1.897, 15.139], [0.753, 3.876, 18.433], [7.898, 0.722, 13.716], [9.597, 0.431, 16.955], [3.546, 4.37, 18.458], [1.621, 7.229, 19.927], [0.409, 0.497, 15.844], [8.645, 3.206, 14.223], [2.097, 4.241, 17.468], [7.232, 8.844, 15.371], [8.411, 2.893, 9.818], [8.653, 7.165, 20.435], [8.989, 3.981, 20.654], [7.29, 2.684, 12.029], [5.224, 0.256, 14.314]]}, "run_times": ["melt and quench of 2 cells with the learned potential PET-MAD, 64 runs (169 atoms): 3,159 to 12,857 s each on 4 vCPUs (AMD EPYC, Intel Xeon).", "r²SCAN relaxation, 128 runs (169 atoms): 112 to 1,063 s each on 16 vCPUs (AMD EPYC, Intel Xeon).", "HSE06 single point, 4 runs (169 atoms): 953 to 1,256 s each on 16 vCPUs (AMD EPYC, Intel Xeon)."]}